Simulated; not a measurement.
{"formula": "LiZnN", "space_group": "F-43m", "property": "orbital make-up of the electronic states", "method": {"name": "r²SCAN, with Löwdin's projections of the states", "program": "our DFT code", "known_error": "In our tests on 61 crystals, our DFT code and VASP agreed within 0.05 eV on a centre and 1 point on a share nine times in ten, but another choice of orbitals often changes a share by 10 to 60% of itself, and typically moves a centre by 0.1 eV, or by 0.3 for an early metal's d and 0.7 for a metal's p."}, "notes": ["Our DFT code projects the states on free atoms' orbitals, made orthogonal by Löwdin's method, and our own script averages over energy, so counts and shares are approximate.", "A shell's centre is the mean energy of the middle 80% of its filled states, over all its element's atoms, and its marks are the means around their 10% and 90% points. Its count includes its share of the bonds, so a formally empty shell has one too.", "What a shell has below the lowest energy that is counted, as in the 2s bands of N, O and F, is left out, so its count can be short.", "In our tests against measurement (in arXiv:1505.05245 and arXiv:2007.11150), r²SCAN put the d states of Zn and Cd 1.6 to 3.2 eV too high.", "Energies are from the valence-band top, and states are counted down to −12 eV, or −17 for Zn 3d. A shell may have gaps between its marks, so its centre is a mean and needn't be a level. Weight in a distant band can pull a mark far out, and the centre too.", "The shares of the highest filled and the lowest empty state are means over any states that are degenerate with them. Those within 0.3 eV can differ, since a flatter band nearby can outweigh that state."], "caution": "Some of these results are doubtful; see the notes after them.", "values": {"filled_shells": {"Zn 3d": {"electrons_per_atom": 10.0, "centre_eV": -6.34, "lower_mark_eV": -6.8, "upper_mark_eV": -5.0}, "N 2p": {"electrons_per_atom": 4.9, "centre_eV": -2.84, "lower_mark_eV": -6.4, "upper_mark_eV": -0.9}}, "shares_within_0.3_eV_of_the_valence_band_top_percent": {"N 2p": 86, "Zn 3d": 11, "the rest": 3}, "shares_within_0.3_eV_of_the_conduction_band_bottom_percent": {"N 2p": 12, "Zn 3d": 1, "the rest": 88}, "shares_of_the_highest_filled_state_percent": {"N 2p": 87, "Zn 3d": 11, "the rest": 2}, "shares_of_the_lowest_empty_state_percent": {"the rest": 100}}, "structure": {"cell": {"a": 4.863}, "sites": [["Li", "4a", 0, 0, 0], ["Zn", "4b", 0.5, 0.5, 0.5], ["N", "4c", 0.25, 0.25, 0.25]], "relaxed_in": "r²SCAN", "starting_structure": "a measured one from the Crystallography Open Database"}, "ground_state": {"method": "r²SCAN", "program": "our DFT code", "energy_above_hull_meV_per_atom": 0, "magnetic_order": "none"}, "notes_on_the_results": {"notes": ["The rest of the states lies in shells that aren't named, such as most elements' outer s, or in no orbital, as between the atoms. At the conduction-band bottom it is so large that the named shells are a poor description. Most metals' empty p shells aren't projected on, so their neighbours' counts and shares take in part of that weight.", "The remaining notes are on the crystal's structure and ground state.", "Learned potentials relaxed some other structures of this formula and put them higher, and DFT didn't calculate them, so one may still be lower.", "At its size, the gap in r²SCAN is typically 20 to 40% too narrow, by our tests, and can be under half the real one."]}, "run_times": {"this_property": ["Our DFT code, r²SCAN single point with density of states (3 atoms, 9×9×9 k-mesh, 20×20×20 k-mesh for the density of states): 5 s on 4 vCPUs (AMD EPYC)."]}}